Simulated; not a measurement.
{"material": "amorphous N₅₅Si₄₅ at 3.076 g/cm³", "nominal_atomic_percent": {"N": 55.0, "Si": 45.0}, "how_its_cells_were_made": "Learned potentials (NEPs) cooled 6 melts of about 100 atoms (starting temperature 4700 to 5300 K) at 8.7 to 37 K/ps, at the stated density. Of several coolings of each, the amorphous one of lowest energy was annealed by the learned potential PET-MAD. The amorphous ones were 6 from NEP89. VASP, in r²SCAN+rVV10 without spin, then relaxed each glass's atoms at 0 K. Springs hindered gas molecules from forming while it was hot. The density is an input. So fast a quench leaves far more dangling bonds than a real film has, and the composition may really crystallise or unmix.", "cell": "Number 3 of 6. One cell's values scatter about the glass's.", "atoms_in_the_cell": {"N": 54, "Si": 44}, "structure": {"method": "A learned potential's quench, last relaxed in r²SCAN+rVV10 by our DFT code.", "cubic_cell_side_angstrom": 10.245, "positions_angstrom": {"N": [[3.21, 1.8, 2.68], [1.58, 2.24, 10.08], [1.75, 4.95, 8.81], [8.03, 0.73, 7.25], [8.55, 7.26, 3.67], [0.89, 8.14, 4.66], [0.78, 3.4, 2.67], [8.14, 8.96, 9.2], [3.42, 0.11, 9.17], [6.12, 8.75, 3.44], [5.36, 3.28, 1.57], [2.17, 2.47, 7.53], [2.81, 7.62, 9.65], [6.0, 0.66, 9.04], [4.31, 6.75, 4.85], [8.16, 6.84, 0.9], [4.86, 9.27, 5.74], [9.47, 6.26, 6.37], [0.71, 9.94, 9.18], [1.85, 7.12, 7.06], [0.63, 6.19, 2.29], [6.1, 3.77, 7.67], [7.38, 0.89, 2.61], [4.72, 3.88, 4.36], [8.44, 4.66, 2.96], [3.33, 9.18, 3.47], [5.38, 1.12, 3.99], [2.03, 2.8, 4.88], [10.19, 1.38, 6.31], [0.14, 7.29, 9.45], [6.05, 6.05, 2.81], [7.37, 2.68, 5.01], [9.01, 3.82, 7.58], [2.6, 0.32, 5.69], [9.25, 2.07, 9.2], [4.07, 2.86, 9.41], [5.62, 8.22, 9.88], [6.9, 5.11, 5.48], [0.98, 0.46, 3.48], [4.96, 5.45, 9.76], [2.05, 9.88, 1.18], [10.06, 4.34, 0.37], [10.13, 8.47, 1.93], [9.74, 0.8, 1.13], [7.5, 4.27, 10.0], [4.84, 0.01, 1.37], [5.07, 1.85, 6.62], [7.03, 7.75, 5.9], [2.69, 4.54, 1.1], [9.82, 8.84, 6.96], [7.25, 6.39, 8.31], [8.2, 10.0, 4.79], [3.09, 4.9, 6.28], [4.62, 7.2, 7.55]], "Si": [[1.64, 1.68, 6.14], [1.47, 3.97, 10.24], [3.47, 6.58, 6.43], [5.77, 8.42, 6.91], [9.77, 8.78, 8.7], [0.51, 10.0, 1.96], [3.32, 0.12, 2.16], [5.53, 5.56, 4.27], [10.23, 7.48, 3.32], [2.22, 9.32, 9.81], [1.65, 2.1, 3.35], [9.16, 10.23, 6.2], [7.71, 6.37, 6.59], [8.99, 3.8, 9.35], [4.46, 7.07, 9.29], [0.23, 1.2, 9.93], [7.66, 6.2, 2.49], [1.63, 6.69, 8.77], [5.97, 3.27, 6.04], [9.08, 2.06, 7.51], [5.96, 10.22, 2.62], [4.4, 0.65, 5.64], [6.66, 2.83, 0.36], [1.94, 9.57, 4.43], [1.85, 4.17, 7.26], [8.23, 4.18, 4.63], [4.98, 9.92, 9.92], [4.63, 8.37, 4.28], [9.47, 3.69, 1.98], [7.3, 7.55, 9.74], [4.25, 4.09, 0.43], [4.74, 2.6, 3.03], [8.35, 1.74, 1.5], [1.77, 4.88, 2.58], [9.92, 7.07, 0.9], [5.54, 2.34, 8.59], [7.25, 1.15, 4.3], [2.84, 1.81, 9.01], [7.53, 8.42, 4.4], [9.91, 4.57, 6.29], [2.98, 4.22, 4.71], [0.4, 7.54, 6.23], [7.06, 9.92, 8.18], [6.42, 4.97, 8.86]]}}, "density": {"method": "It's an input.", "g_per_cm3": 3.08}, "pressure": {"method": "The static pressure at that density, in r²SCAN+rVV10 by our DFT code.", "known_error": "It was within 1.5 GPa of VASP's in 19 films. It depends on the quench, and isn't a prediction of a deposited film's stress.", "gpa": -0.8}, "thermal_conductivity": {"method": "Calculated by the harmonic theory of Allen and Feldman, in r²SCAN+rVV10 without spin, by our plane-wave PAW DFT code. That relaxed the cell's atoms again at its volume, to 0.003 eV/Å, and found its force constants by perturbation theory, at 500 eV and the k-point (¼, ¼, ¼). They were interpolated to 4×4×4 wavevectors, with the long-ranged forces of the Born charges. A mode's diffusivity sums its couplings to the others by the heat flux, and we gave that sum's delta function a Gaussian's standard deviation of 1.9 meV, which is four spacings of the lower half of the modes. The modes have Bose–Einstein statistics, and the structure is frozen at every temperature. Anharmonicity, the long free paths of sound waves, any electrons' heat and a film's interfaces are left out.", "known_error": "It failed its check, and can read far too low. For 17 films of silicon nitride, silicon and carbon at room temperature, it gave a median 0.7 of the measured value, and 0.4 to 1.0 for eight in ten. It told them apart no better than one constant does. Hydrogenated silicon came out at a third of the measured value, and a bulk diamond-like carbon at under a tenth. Three carbon films read 0.8 to 1.5 at room temperature, and 0.4 to 0.9 at 100 K.", "cautions": ["Some of these results are doubtful; see the notes after them."], "at_300_k_w_per_m_k": 1.48, "along_x_y_and_z_at_300_k_w_per_m_k": [1.52, 1.52, 1.4], "by_temperature_w_per_m_k": {"100 K": 0.517, "150 K": 0.865, "200 K": 1.13, "250 K": 1.33, "300 K": 1.48, "400 K": 1.68, "500 K": 1.79, "600 K": 1.87}, "notes_on_the_results": {"cautions": ["In this cell, halving or doubling the Gaussian changes the value at 100 K by 20%."]}}, "dielectric_response": {"method": "Perturbation theory in r²SCAN+rVV10 by our DFT code, on a shifted 2×2×2 mesh, with the ions' part from the harmonic modes at Γ. One soft mode can dominate that part in a cell.", "known_error": "These weren't checked against measurements, and defect levels in a quenched cell's gap can inflate them. In 16 cells the electronic constant was a median 7% above that of a method in VASP, and the static one 11%.", "electronic_dielectric_constant": 4.62, "static_dielectric_constant": 9.22, "mean_born_charges_e": {"N": -2.57, "Si": 3.15}}, "run_times": ["r²SCAN+rVV10 relaxation, perturbation theory with a field and Allen–Feldman sums in our DFT code (98 atoms): 507 s on 16 vCPUs (AMD EPYC)."]}